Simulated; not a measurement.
{"title": "Dissociative adsorption, on bare Ge(100), with buckled dimers (p(2×2)): Ti(OiPr)₄ dissociates at its bond to OiPr", "sort": "dissociative adsorption", "process": "Steps of this sort occur in chemical vapour and atomic layer deposition. These molecules and this surface are one of many combinations that were calculated for comparison, and need not be a working process.", "equation": "Ti(OiPr)₄ → Ti(OiPr)₃* + OiPr*", "notation": "A star marks what is bound to the surface. OiPr is isopropoxo.", "surface": "bare Ge(100), with buckled dimers (p(2×2))", "molecules": ["Ti(OiPr)₄, tetraisopropoxotitanium (TTIP)"], "series": [{"series": "on several surfaces: Ti(OiPr)₄ dissociates at its bond to OiPr", "what_changes": "the surface", "here": "bare Ge(100), with buckled dimers (p(2×2))"}, {"series": "on bare Ge(100), with buckled dimers (p(2×2)): TiL₄ dissociates at its bond to L", "what_changes": "the ligand L", "here": "OiPr"}], "method": {"slab": "The slab was cut from the bulk crystal, with 7 atomic layers and an H-capped back. The lowest 2 layers and their H are held. The cell has r²SCAN+rVV10's own lattice constants. The p(2×2) buckling stands in for the real face's closely related c(4×2). For this record DFT relaxed all but the 32 held atoms of the slab's 72 (Ge₅₆H₁₆), in a periodic cell of 11.31 by 11.31 Å at 90° (1.28 nm²) that is 30 Å high.", "dft": "Plane-wave PAW DFT in our DFT code, with a cutoff of 540 eV (around which the plane waves fade out), a 2×2 mesh of k-points shifted from Γ by 0.5 and 0.5 of a step, Gaussian smearing of 0.01 eV and a dipole correction. Each gas is one molecule in a box, at the same cutoff. Structures were converged on r²SCAN+rVV10's own forces, to 0.03 eV/Å unless a doubt says otherwise, by our optimiser, in which a learned potential only chooses the next point. Each energy is then a single point with a search for lower electronic states, magnetic ones included. The values in HSE06-D3(BJ), rev-vdW-DF2 and RPBE are such single points on r²SCAN+rVV10's structures, and not those methods' own minima or saddles. RPBE has no dispersion term, so can put a state that dispersion binds, as it does a large adsorbed molecule, far too high. The values on a finer k-mesh are single points on the same structures. VASP 6.6.1 repeated r²SCAN+rVV10's single points, with its own PAW datasets and a cutoff of 600 eV.", "search": "Paths were searched with the potential PET-MAD (PET-MAD-S 1.6, learned from r²SCAN without spin), with D3(BJ) added. From 8 choices of reacting atoms it relaxed 224 poses with the bonds half made, tried to climb from 33 of them to saddles, and drove the bonds from 20 other starts, and found 13 paths, repeats included. The choices were of these sorts: with the molecule's Ti brought to a Ge atom bonded to three Ge, and its O to a Ge atom bonded to three Ge, across the bond between those; with the molecule's Ti brought to a Ge atom bonded to three Ge, and its O to a Ge atom bonded to three Ge. A second learned potential made 184 further searches for saddles and relaxed 200 poses of the adsorbed gas. 7 of the lowest paths were then tried in DFT. The record gives one that runs downhill from the gas if there is one, and otherwise the lowest, preferring those without side reactions. Each saddle has a negative curvature in DFT, and was followed down on both sides. A lower path, or another reaction altogether, may exist. Any barrier between the gas and the path's start wasn't searched for in DFT.", "zero_point_terms": "They are harmonic, from the vibrations of 13 atoms at and around the reacting bonds, with all the others held. Each is for r²SCAN+rVV10's own states, and needn't suit a method whose value is between others. None is given for a value whose free molecule isn't wholly among those atoms.", "warnings": "The optimiser's points go through the program's interface for dynamics, which can warn of a trajectory's energy whenever the search jumps to an unrelated structure. A real change of electronic state at a given structure shows against its single point, and is then listed as a doubt."}, "known_errors": ["This sort of step missed our check against measurements. Against 2 measured activation energies of water's and methanol's sticking on Si(001), with zero-point terms added, r²SCAN+rVV10 was off by 0.45 eV on average (123% of their mean size), and too low in each. On the same structures the error was 0.27 eV (74%) in HSE06-D3(BJ), 0.33 eV (92%) in rev-vdW-DF2, 0.15 eV (40%) in RPBE. An apparent activation energy of sticking is only a rough measure of the saddle's energy from the gas. No precursor was checked.", "In 97 random steps of this kind, searched with one potential, a second search with twice the tries found a path more than 0.1 eV lower, or one with no barrier, in 16, where barriers averaged 0.9 eV. Three slower ones hadn't ended, and neither search can find a mechanism that wasn't among its routes.", "On our structures, mostly of non-metals, VASP's single points repeated 133 of r²SCAN+rVV10's barriers to 0.008 eV on average (1% of their mean size), and 159 reaction energies to 0.012 eV (1%). A finer k-mesh moved such values by under 0.01 eV on average (under 1%), and by 0.17 eV at most.", "Energies are electronic ones, extrapolated to no smearing, with no zero-point, thermal or entropy terms and no spin–orbit coupling. They hold for this slab and coverage, and the slab's size wasn't varied for this case."], "doubts": ["Some of these results are doubtful; see the notes after them."], "reacting_bonds": {"site_and_mechanism": "with the molecule's Ti brought to a Ge atom bonded to three Ge, and its O to a Ge atom bonded to three Ge, across the bond between those", "bonds_to_form": ["Ti73–Ge50", "O88–Ge53"], "bonds_to_break": ["Ti73–O88"], "bonds_free_to_break_or_stay": ["Ge50–Ge53"]}, "outcome": "One saddle was found on the path.", "values": [{"quantity": "barrier", "definition": "The energy of the saddle less that of the path's start.", "eV": {"r²SCAN+rVV10": 0.23, "HSE06-D3(BJ)": 0.19, "rev-vdW-DF2": 0.28, "RPBE": 0.21, "r²SCAN+rVV10 on a finer k-mesh": 0.23, "r²SCAN+rVV10 in VASP": 0.24}, "agreement": "The slab's 3 methods with dispersion span 0.09 eV, or 39% of r²SCAN+rVV10's value.", "zero_point_term_to_add_eV": {"r²SCAN+rVV10": 0.0}}, {"quantity": "saddle's energy from the gas", "definition": "The energy of the saddle less that of the reactants apart. It's negative where the saddle lies below the gas's level.", "eV": {"r²SCAN+rVV10": -1.63, "HSE06-D3(BJ)": -1.83, "rev-vdW-DF2": -1.21, "RPBE": 0.62, "r²SCAN+rVV10 on a finer k-mesh": -1.62, "r²SCAN+rVV10 in VASP": -1.65}, "agreement": "The slab's 3 methods with dispersion agree on the sign, and span 0.62 eV, or 38% of r²SCAN+rVV10's value. RPBE, without dispersion, has the opposite sign to r²SCAN+rVV10."}, {"quantity": "reverse barrier", "definition": "The energy of the saddle less that of the path's end.", "eV": {"r²SCAN+rVV10": 0.11, "HSE06-D3(BJ)": 0.19, "rev-vdW-DF2": 0.14, "RPBE": 0.27, "r²SCAN+rVV10 on a finer k-mesh": 0.12, "r²SCAN+rVV10 in VASP": 0.11}, "agreement": "The slab's 3 methods with dispersion span 0.08 eV, or 73% of r²SCAN+rVV10's value.", "zero_point_term_to_add_eV": {"r²SCAN+rVV10": -0.01}}, {"quantity": "largest rise", "definition": "Each method's own largest rise from one state to a later one, between the reactants and the products, among the states that it calculated. In r²SCAN+rVV10 it's from the path's start to the saddle.", "eV": {"r²SCAN+rVV10": 0.23, "HSE06-D3(BJ)": 0.19, "rev-vdW-DF2": 0.28, "RPBE": 0.62, "r²SCAN+rVV10 on a finer k-mesh": 0.23, "r²SCAN+rVV10 in VASP": 0.24}, "agreement": "The slab's 3 methods with dispersion span 0.09 eV, or 39% of r²SCAN+rVV10's value.", "zero_point_term_to_add_eV": {"r²SCAN+rVV10": 0.0}}, {"quantity": "adsorption energy", "definition": "The energy of the path's start less that of the reactants apart. It's negative where the gas binds. In that state Ge53–O88 formed already, though none of the step's bonds has parted. Only places near the reacting sites were searched.", "eV": {"r²SCAN+rVV10": -1.86, "HSE06-D3(BJ)": -2.02, "rev-vdW-DF2": -1.5, "RPBE": 0.41, "r²SCAN+rVV10 on a finer k-mesh": -1.85, "r²SCAN+rVV10 in VASP": -1.89}, "agreement": "The slab's 3 methods with dispersion agree on the sign, and span 0.52 eV, or 28% of r²SCAN+rVV10's value. RPBE, without dispersion, has the opposite sign to r²SCAN+rVV10."}, {"quantity": "reaction energy", "definition": "The energy of the path's end less that of the reactants apart. It's negative where the step releases energy. The product is the minimum in which this path ends, and may not be the lowest.", "eV": {"r²SCAN+rVV10": -1.74, "HSE06-D3(BJ)": -2.02, "rev-vdW-DF2": -1.35, "RPBE": 0.35, "r²SCAN+rVV10 on a finer k-mesh": -1.74, "r²SCAN+rVV10 in VASP": -1.76}, "agreement": "The slab's 3 methods with dispersion agree on the sign, and span 0.67 eV, or 39% of r²SCAN+rVV10's value. RPBE, without dispersion, has the opposite sign to r²SCAN+rVV10."}, {"quantity": "reaction energy to the lowest product found", "definition": "The same equation's energy, to the lowest product of a separate search over sites and conformers, which a learned potential proposed and DFT relaxed. No path to that product was calculated. This case's series take this value. Its route or site, before it relaxed: with the molecule's Ti brought to a Ge atom bonded to three Ge, and its O to a Ge atom bonded to three Ge, across the bond between those. In it Ge50 is bonded to Ge42, Ge47, Ge53 and Ti73; Ge53 is bonded to O77, Ge46, Ge45 and Ge50; Ti73 is bonded to O99, O110, O88, Ge50 and Ge47; O77 is bonded to C75 and Ge53. It's the lower of the two in r²SCAN+rVV10, but in RPBE the product of the plain reaction energy lies lower.", "eV": {"r²SCAN+rVV10": -2.11, "HSE06-D3(BJ)": -2.26, "rev-vdW-DF2": -1.52, "RPBE": 0.8, "r²SCAN+rVV10 on a finer k-mesh": -2.1, "r²SCAN+rVV10 in VASP": -2.14}, "agreement": "The slab's 3 methods with dispersion agree on the sign, and span 0.74 eV, or 35% of r²SCAN+rVV10's value. RPBE, without dispersion, has the opposite sign to r²SCAN+rVV10."}], "notes": ["No rate is given, since the barrier or the vibrations that were calculated don't support one.", "HSE06-D3(BJ)'s values are less sure, since the program warned of the saddle (dispersion reference change)."], "states": {"about": "All of these are r²SCAN+rVV10's, unless a key names another method. An atom's number is its place in the cell, and a bonded neighbour is any atom within about 1.3 times the sum of the covalent radii, which at a saddle can be a mere contact. Energies count from the surface before the step, with any arriving gas far away. An imaginary wavenumber is from DFT's curvature along a direction that the optimiser's model gave, so its size is a lower limit. Stiff vibrations are the harmonic ones above 1300 cm⁻¹, of the atoms around the reacting bonds alone. Bader's charges are left out where their basins were doubtful, and on a slab with covalent bonds between like atoms, where their signs can mislead. Löwdin's are on another scale, and are too positive by the electrons that their orbitals miss, as their mean shows. A slab's gap and edges are those of the whole thin slab at its k-points, surface states and underside included, so they aren't the material's own. Those points omit Γ, so they can overstate even the slab's gap, and serve only to compare states. Where a molecule has no bound empty level, its LUMO is a state of its box. The dipole is the whole cell's, and is positive where its positive end is on top.", "in_order": [{"state": "the surface before the step", "is": "a minimum", "lengths_Å": {"Ge50–Ge53": 2.53}, "bonded_neighbours_Å": {"Ge50": "Ge47 2.53, Ge42 2.53, Ge53 2.53", "Ge53": "Ge46 2.44, Ge45 2.44, Ge50 2.53"}, "loewdin_charges_e": {"Ge50": -0.09, "Ge53": 0.2, "mean of all atoms": 0.03}, "gap_eV": {"r²SCAN+rVV10": 0.42, "HSE06-D3(BJ)": 0.76}, "band_edges_from_the_vacuum_eV": {"r²SCAN+rVV10": {"highest_filled": -5.0, "lowest_empty": -4.58}, "HSE06-D3(BJ)": {"highest_filled": -5.1, "lowest_empty": -4.34}}, "dipole_e_Å": -0.15}, {"state": "the arriving gas", "is": "a molecule of TiC₁₂H₂₈O₄", "lengths_Å": {"Ti73–O88": 1.8}, "stiff_vibrations_per_cm": [1306, 1348, 2973], "bonded_neighbours_Å": {"Ti73": "O77 1.80, O88 1.80, O99 1.81, O110 1.81", "O88": "C86 1.41, Ti73 1.80"}, "loewdin_charges_e": {"Ti73": 1.41, "O88": -0.54, "mean of all atoms": 0.04}, "homo_lumo_gap_eV": {"r²SCAN+rVV10": 4.69, "HSE06-D3(BJ)": 5.96}}, {"state": "the path's start", "is": "a minimum", "energy_eV": -1.86, "lengths_Å": {"Ti73–Ge50": 3.17, "O88–Ge53": 1.97, "Ti73–O88": 1.99, "Ge50–Ge53": 2.53}, "stiff_vibrations_per_cm": [1302, 1374, 2976], "bonded_neighbours_Å": {"Ge50": "Ge42 2.49, Ge47 2.49, Ge53 2.53, Ti73 3.17", "Ge53": "O88 1.97, Ge45 2.47, Ge46 2.48, Ge50 2.53", "Ti73": "O110 1.78, O99 1.79, O77 1.79, O88 1.99, Ge50 3.17", "O88": "C86 1.47, Ge53 1.97, Ti73 1.99"}, "loewdin_charges_e": {"Ge50": -0.23, "Ge53": 0.34, "Ti73": 1.39, "O88": -0.54, "mean of all atoms": 0.03}, "gap_eV": {"r²SCAN+rVV10": 0.52, "HSE06-D3(BJ)": 0.87}, "dipole_e_Å": 0.51}, {"state": "the saddle", "is": "a saddle", "energy_eV": -1.63, "lengths_Å": {"Ti73–Ge50": 2.6, "O88–Ge53": 1.84, "Ti73–O88": 2.82, "Ge50–Ge53": 2.46}, "angles_deg": {"O88–Ti73–Ge50": 69, "Ge53–Ge50–Ti73": 96, "Ti73–O88–Ge53": 106, "Ge50–Ge53–O88": 90}, "imaginary_wavenumber_per_cm": 30, "stiff_vibrations_per_cm": [1306, 1347, 2912], "bonded_neighbours_Å": {"Ge50": "Ge42 2.44, Ge47 2.45, Ge53 2.46, Ti73 2.60", "Ge53": "O88 1.84, Ge46 2.46, Ge50 2.46, Ge45 2.47", "Ti73": "O77 1.78, O99 1.78, O110 1.81, Ge50 2.60", "O88": "C86 1.43, Ge53 1.84"}, "loewdin_charges_e": {"Ge50": -0.21, "Ge53": 0.43, "Ti73": 1.29, "O88": -0.56, "mean of all atoms": 0.03}, "gap_eV": {"r²SCAN+rVV10": 0.58, "HSE06-D3(BJ)": 0.94}, "dipole_e_Å": 0.46}, {"state": "the path's end", "is": "a minimum", "energy_eV": -1.74, "lengths_Å": {"Ti73–Ge50": 2.59, "O88–Ge53": 1.81, "Ti73–O88": 3.97, "Ge50–Ge53": 2.5}, "stiff_vibrations_per_cm": [1361, 2884], "bonded_neighbours_Å": {"Ge50": "Ge42 2.46, Ge47 2.47, Ge53 2.50, Ti73 2.59", "Ge53": "O88 1.81, Ge46 2.47, Ge45 2.47, Ge50 2.50", "Ti73": "O99 1.77, O77 1.78, O110 1.79, Ge50 2.59", "O88": "C86 1.43, Ge53 1.81"}, "loewdin_charges_e": {"Ge50": -0.21, "Ge53": 0.47, "Ti73": 1.27, "O88": -0.55, "mean of all atoms": 0.03}, "gap_eV": {"r²SCAN+rVV10": 0.52, "HSE06-D3(BJ)": 0.88}, "dipole_e_Å": 0.41}]}, "structures": {"about": "Positions in Å of the reacting groups and the atoms that hold them, with the vacuum along +z. The slab is periodic in its plane, so two bonded atoms may be printed a cell apart. The minima and saddles are r²SCAN+rVV10's.", "the path's start": "Ge42 7.24 7.10 14.01; Ge45 9.73 4.24 14.03; Ge46 12.73 7.22 14.09; Ge47 9.92 9.77 14.01; Ge50 8.93 8.09 15.56; Ge53 10.64 6.29 15.06; Ti73 9.62 6.57 18.26; C74 5.48 6.06 18.19; C75 6.59 7.08 17.95; C76 6.52 8.25 18.92; O77 7.85 6.43 18.04; H78 5.61 5.19 17.54; H79 5.49 5.71 19.23; H80 4.51 6.52 17.98; H81 6.50 7.47 16.93; H82 6.61 7.89 19.95; H83 7.33 8.95 18.72; H84 5.57 8.77 18.81; C85 12.97 5.53 18.17; C86 12.02 4.88 17.19; C87 11.53 3.52 17.64; O88 10.88 5.79 16.95; H89 13.29 6.51 17.80; H90 12.51 5.64 19.15; H91 13.86 4.90 18.27; H92 12.51 4.77 16.22; H93 10.79 3.12 16.94; H94 12.37 2.83 17.68; H95 11.08 3.58 18.63; C96 8.38 3.66 19.88; C97 9.33 4.61 20.59; C98 8.63 5.42 21.66; O99 9.94 5.51 19.66; H100 7.95 2.96 20.60; H101 7.57 4.21 19.41; H102 8.90 3.08 19.11; H103 10.15 4.04 21.04; H104 7.81 5.99 21.22; H105 9.33 6.12 22.13; H106 8.23 4.77 22.44; C107 12.07 9.60 19.22; C108 10.84 9.38 18.36; C109 9.86 10.54 18.43; O110 10.20 8.18 18.77; H111 12.61 10.50 18.89; H112 12.75 8.75 19.15; H113 11.78 9.74 20.26; H114 11.16 9.25 17.31; H115 10.34 11.46 18.11; H116 9.01 10.35 17.77; H117 9.50 10.67 19.45", "the saddle": "Ge42 7.13 7.02 13.98; Ge45 9.76 4.24 14.11; Ge46 12.75 7.22 14.04; Ge47 9.93 9.80 13.97; Ge50 8.98 7.95 15.27; Ge53 10.76 6.26 15.12; Ti73 9.15 8.31 17.84; C74 5.61 8.20 18.11; C75 6.32 9.40 17.52; C76 5.77 10.73 18.02; O77 7.71 9.34 17.80; H78 6.02 7.28 17.72; H79 5.73 8.20 19.20; H80 4.54 8.24 17.87; H81 6.22 9.37 16.42; H82 5.86 10.79 19.10; H83 6.32 11.56 17.58; H84 4.71 10.82 17.75; C85 12.48 6.41 18.81; C86 12.09 5.66 17.55; C87 11.71 4.22 17.81; O88 10.99 6.36 16.94; H89 12.74 7.44 18.57; H90 11.64 6.43 19.51; H91 13.33 5.93 19.29; H92 12.95 5.69 16.85; H93 11.44 3.71 16.88; H94 12.53 3.67 18.27; H95 10.84 4.18 18.47; C96 7.66 4.90 19.55; C97 8.68 5.96 19.90; C98 8.35 6.69 21.20; O99 8.75 6.89 18.85; H100 7.62 4.13 20.33; H101 6.66 5.34 19.46; H102 7.92 4.42 18.61; H103 9.67 5.49 20.00; H104 7.37 7.17 21.12; H105 9.10 7.46 21.41; H106 8.33 5.99 22.03; C107 12.28 10.90 18.85; C108 11.05 10.71 17.98; C109 9.97 11.74 18.20; O110 10.58 9.40 18.09; H111 12.71 11.89 18.68; H112 13.03 10.14 18.61; H113 12.00 10.81 19.90; H114 11.40 10.83 16.90; H115 10.37 12.75 18.04; H116 9.14 11.58 17.51; H117 9.58 11.67 19.22", "the path's end": "Ge42 7.18 7.04 14.01; Ge45 9.76 4.25 14.07; Ge46 12.72 7.22 14.04; Ge47 9.93 9.78 13.99; Ge50 9.02 7.96 15.37; Ge53 10.79 6.20 15.19; Ti73 8.64 8.72 17.81; C74 5.18 8.36 18.58; C75 5.66 9.54 17.76; C76 5.17 10.87 18.30; O77 7.08 9.56 17.70; H78 5.55 7.42 18.15; H79 5.55 8.43 19.60; H80 4.09 8.33 18.60; H81 5.31 9.42 16.73; H82 5.46 11.00 19.34; H83 5.60 11.70 17.73; H84 4.08 10.93 18.22; C85 13.35 5.49 17.98; C86 12.27 4.89 17.09; C87 11.67 3.63 17.68; O88 11.24 5.86 16.91; H89 13.76 6.39 17.53; H90 12.92 5.76 18.95; H91 14.16 4.77 18.14; H92 12.73 4.64 16.12; H93 10.89 3.23 17.02; H94 12.44 2.86 17.81; H95 11.21 3.85 18.65; C96 8.59 4.95 19.48; C97 9.27 6.30 19.62; C98 9.21 6.85 21.03; O99 8.61 7.22 18.75; H100 9.08 4.22 20.13; H101 7.54 5.02 19.77; H102 8.65 4.60 18.45; H103 10.31 6.22 19.28; H104 8.17 6.94 21.36; H105 9.68 7.83 21.08; H106 9.73 6.18 21.72; C107 11.88 11.04 18.95; C108 10.60 11.09 18.14; C109 9.56 12.05 18.70; O110 10.05 9.78 18.08; H111 12.36 12.03 18.95; H112 12.57 10.32 18.52; H113 11.67 10.76 19.98; H114 10.83 11.39 17.10; H115 9.96 13.06 18.73; H116 8.66 12.04 18.09; H117 9.30 11.75 19.72"}, "notes_on_the_results": {"doubts": ["Another proposed path, which might be lower, came to nothing in DFT. The path has a hump, at which no saddle was found.", "In the saddle the molecule comes within 2.8 Å of its periodic image, so the values are those of a crowded layer."]}, "run_times": ["search for the step's paths with the learned potential PET-MAD and D3(BJ) (117 atoms): 4,050 s on 16 vCPUs (AMD EPYC).", "first guesses at the step's saddles with the learned potential PET-MAD and D3(BJ) (117 atoms): 673 s on 16 vCPUs (AMD EPYC).", "searches for saddles and their ends with a learned potential, and not DFT, 3 runs (117 atoms): 42 to 499 s each on one shared H100.", "relaxations with a learned potential, and not DFT, 2 runs (117 atoms): 53 to 99 s each on one shared H100.", "checks of the proposed structures with the learned potential PET-MAD and D3(BJ), 2 runs (117 atoms): 24 to 367 s each on 8 vCPUs (Intel Xeon).", "r²SCAN+rVV10 relaxation in our DFT code, with the learned potential PET-MAD choosing the steps, 9 runs (72 to 117 atoms): 76 to 917 s each on 16 vCPUs (AMD EPYC, Intel Xeon).", "r²SCAN+rVV10 single point in our DFT code, with a search for lower electronic states, 12 runs (72 to 117 atoms): 213 to 679 s each on 16 vCPUs (AMD EPYC, AMD EPYC 9755, Intel Xeon, Intel Xeon 6975P-C, Intel Xeon Platinum 8488C).", "r²SCAN+rVV10 relaxation of a molecule in our DFT code, with the learned potential PET-MAD choosing the steps (45 atoms): 53 s on 16 vCPUs (AMD EPYC).", "r²SCAN+rVV10 single point of a molecule in our DFT code, with a search for lower electronic states, 2 runs (45 atoms): 74 to 126 s each on 16 vCPUs (AMD EPYC).", "r²SCAN+rVV10 search for saddles and their ends in our DFT code, with the learned potential PET-MAD choosing the steps (117 atoms): 36,989 s on 16 vCPUs (Intel Xeon).", "search for the lowest product with the learned potential PET-MAD and D3(BJ) (117 atoms): 767 s on 16 vCPUs (AMD EPYC).", "rev-vdW-DF2 single point in our DFT code, with a search for lower electronic states, 2 runs (72 to 117 atoms): 415 to 538 s each on 16 vCPUs (Intel Xeon, Intel Xeon Platinum 8259CL).", "RPBE single point in our DFT code, with a search for lower electronic states, 2 runs (72 to 117 atoms): 96 to 281 s each on 16 vCPUs (AMD EPYC, Intel Xeon Platinum 8488C).", "HSE06-D3(BJ) single point in our DFT code, with a search for lower electronic states (117 atoms): 28 s on one H100.", "r²SCAN+rVV10 single point in our DFT code, with a search for lower electronic states, 2 runs (72 to 117 atoms): 206 to 827 s each on 32 vCPUs (AMD EPYC, Intel Xeon).", "rev-vdW-DF2 single point of a molecule in our DFT code, with a search for lower electronic states (45 atoms): 37 s on 16 vCPUs (AMD EPYC).", "RPBE single point of a molecule in our DFT code, with a search for lower electronic states (45 atoms): 30 s on 16 vCPUs (AMD EPYC).", "HSE06-D3(BJ) single point of a molecule in our DFT code, with a search for lower electronic states (45 atoms): 26 s on one H200.", "HSE06-D3(BJ) single point in our DFT code, with a search for lower electronic states (72 atoms): 542 s on 16 vCPUs (AMD EPYC).", "rev-vdW-DF2 single points on 3 structures in our DFT code, with a search for lower electronic states (117 atoms): 721 s on 16 vCPUs (Intel Xeon 6975P-C).", "RPBE single points on 3 structures in our DFT code, with a search for lower electronic states (117 atoms): 1,642 s on 16 vCPUs (Intel Xeon Platinum 8259CL).", "HSE06-D3(BJ) single points on 3 structures in our DFT code, with a search for lower electronic states (117 atoms): 84 s on one H100.", "r²SCAN+rVV10 single points on 3 structures in our DFT code, with a search for lower electronic states (117 atoms): 2,193 s on 32 vCPUs (Intel Xeon).", "r²SCAN+rVV10 force constants by finite differences in our DFT code, 5 runs (45 to 117 atoms): 291 to 4,834 s each on 16 vCPUs (AMD EPYC, Intel Xeon, Intel Xeon 6975P-C)."]}